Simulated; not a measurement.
{"series": "On surfaces of HfF₄, HCOOH hands one HCOO to a metal atom, and leaves with one of the surface's halogen atoms", "what_changes": "the face or the site", "about": "These values are gathered from the members' own records, and the series may have further members that aren't given here. A pair of members is compared in the methods that have both. The methods disagree on it if two put it in opposite orders, each by more than any stated margin, and it's otherwise too close to tell if one is within that margin. Signs are counted likewise. A percentage is null where the mean size is within the margin. Agreement between methods doesn't show that they're right.", "quantities": [{"quantity": "the barrier from the lowest earlier minimum on the surface to the saddle, in eV", "methods_and_checks": ["A model of a step in thermal atomic layer etching. Materials and reagents are varied systematically, so this pair needn't be a known or workable etch. A star marks what is bound to the surface. Each gas is the one written molecule, though some would condense or form dimers, as those of Al and Ga do strongly. Plane-wave PAW DFT on slabs in the DFT code, with no zero-point terms. A learned potential proposed the structures, r²SCAN+rVV10 converged them, and any other method is a single point on those. This sort missed our check against the temperatures at which chlorosilanes begin to exchange Cl for F on fluoride powders, which tests only an order. Over 14 cases, the path's highest point over the free reagent in r²SCAN+rVV10 put 16 of 22 like pairs (73%) in the measured order, where the mark was 75% and chance gives 50%. No other reagent or sort of surface was tested. Si(CH₃)₄, which doesn't react, lay above SiCl₄ on 5 of the 5 fluorides that have both values, where the mark was 5 of 6. No single step's measured barrier was found. RPBE has no dispersion term, so can put a state that dispersion binds, as it does a large adsorbed molecule, far too high. The methods' agreement is therefore also counted without it. A search with twice the effort and another seed led DFT to a highest saddle or a product over 0.1 eV lower in 8 of 28 repeated cases (by up to 1.19 eV), and to another sort of outcome in 3. On bare oxides alone, it found a lower one in 4 of 7. "], "members": [{"member": "HfF₄(100)", "note": "F* + HCOOH → HCOO* + HF. H goes to a terminal F of the same Hf atom. In r²SCAN+rVV10 this path's own products lie 0.5 eV above the saddle. Its own record lists a doubt.", "r²SCAN+rVV10": 1.21, "HSE06-D3(BJ)": 1.31, "rev-vdW-DF2": 1.21, "RPBE": 1.31, "ωB97M-V": 1.26}, {"member": "amorphous HfF₄", "note": "F* + HCOOH → HCOO* + HF. H goes to a bridging F that isn't bonded to that Hf atom. The path's last stretch only trades one F for another, and may not be needed. Its own record lists a doubt.", "r²SCAN+rVV10": 1.23, "HSE06-D3(BJ)": 1.32, "rev-vdW-DF2": 1.27, "RPBE": 1.6, "ωB97M-V": 1.28}], "agreement": {"margin": 0.03, "all methods but RPBE": {"on_each_member's_sign": {"agree": 2, "disagree": 0}, "on_each_pair's_order": {"agree": 0, "disagree": 0, "too_close_to_tell": 1}}, "all methods": {"on_each_member's_sign": {"agree": 2, "disagree": 0}, "on_each_pair's_order": {"agree": 0, "disagree": 0, "too_close_to_tell": 1}}, "HSE06-D3(BJ) against r²SCAN+rVV10": {"on_each_member's_sign": {"agree": 2, "disagree": 0}, "on_each_pair's_order": {"agree": 0, "disagree": 0, "too_close_to_tell": 1}, "mean_difference": 0.095, "mean_absolute_difference_as_percent_of_the_mean_size": 7.8, "mean_absolute_difference_in_changes_between_members_as_percent_of_their_mean_size": null}, "rev-vdW-DF2 against r²SCAN+rVV10": {"on_each_member's_sign": {"agree": 2, "disagree": 0}, "on_each_pair's_order": {"agree": 0, "disagree": 0, "too_close_to_tell": 1}, "mean_difference": 0.02, "mean_absolute_difference_as_percent_of_the_mean_size": 1.6, "mean_absolute_difference_in_changes_between_members_as_percent_of_their_mean_size": null}, "ωB97M-V against r²SCAN+rVV10": {"on_each_member's_sign": {"agree": 2, "disagree": 0}, "on_each_pair's_order": {"agree": 0, "disagree": 0, "too_close_to_tell": 1}, "mean_difference": 0.05, "mean_absolute_difference_as_percent_of_the_mean_size": 4.1, "mean_absolute_difference_in_changes_between_members_as_percent_of_their_mean_size": null}, "RPBE against r²SCAN+rVV10": {"on_each_member's_sign": {"agree": 2, "disagree": 0}, "on_each_pair's_order": {"agree": 0, "disagree": 0, "too_close_to_tell": 1}, "mean_difference": 0.235, "mean_absolute_difference_as_percent_of_the_mean_size": 19.3, "mean_absolute_difference_in_changes_between_members_as_percent_of_their_mean_size": null}}}, {"quantity": "the saddle's energy from the gas, in eV", "methods_and_checks": ["A model of a step in thermal atomic layer etching. Materials and reagents are varied systematically, so this pair needn't be a known or workable etch. A star marks what is bound to the surface. Each gas is the one written molecule, though some would condense or form dimers, as those of Al and Ga do strongly. Plane-wave PAW DFT on slabs in the DFT code, with no zero-point terms. A learned potential proposed the structures, r²SCAN+rVV10 converged them, and any other method is a single point on those. This sort missed our check against the temperatures at which chlorosilanes begin to exchange Cl for F on fluoride powders, which tests only an order. Over 14 cases, the path's highest point over the free reagent in r²SCAN+rVV10 put 16 of 22 like pairs (73%) in the measured order, where the mark was 75% and chance gives 50%. No other reagent or sort of surface was tested. Si(CH₃)₄, which doesn't react, lay above SiCl₄ on 5 of the 5 fluorides that have both values, where the mark was 5 of 6. No single step's measured barrier was found. RPBE has no dispersion term, so can put a state that dispersion binds, as it does a large adsorbed molecule, far too high. The methods' agreement is therefore also counted without it. A search with twice the effort and another seed led DFT to a highest saddle or a product over 0.1 eV lower in 8 of 28 repeated cases (by up to 1.19 eV), and to another sort of outcome in 3. On bare oxides alone, it found a lower one in 4 of 7. "], "members": [{"member": "HfF₄(100)", "note": "F* + HCOOH → HCOO* + HF. H goes to a terminal F of the same Hf atom. In r²SCAN+rVV10 this path's own products lie 0.5 eV above the saddle. Its own record lists a doubt.", "r²SCAN+rVV10": -0.51, "HSE06-D3(BJ)": -0.26, "rev-vdW-DF2": -0.24, "RPBE": 0.65, "ωB97M-V": -0.47}, {"member": "amorphous HfF₄", "note": "F* + HCOOH → HCOO* + HF. H goes to a bridging F that isn't bonded to that Hf atom. The path's last stretch only trades one F for another, and may not be needed. Its own record lists a doubt.", "r²SCAN+rVV10": -0.42, "HSE06-D3(BJ)": -0.18, "rev-vdW-DF2": -0.11, "RPBE": 0.97, "ωB97M-V": -0.33}], "agreement": {"margin": 0.03, "all methods but RPBE": {"on_each_member's_sign": {"agree": 2, "disagree": 0}, "on_each_pair's_order": {"agree": 1, "disagree": 0}}, "all methods": {"on_each_member's_sign": {"agree": 0, "disagree": 2}, "on_each_pair's_order": {"agree": 1, "disagree": 0}}, "HSE06-D3(BJ) against r²SCAN+rVV10": {"on_each_member's_sign": {"agree": 2, "disagree": 0}, "on_each_pair's_order": {"agree": 1, "disagree": 0}, "mean_difference": 0.245, "mean_absolute_difference_as_percent_of_the_mean_size": 52.7, "mean_absolute_difference_in_changes_between_members_as_percent_of_their_mean_size": 11.1}, "rev-vdW-DF2 against r²SCAN+rVV10": {"on_each_member's_sign": {"agree": 2, "disagree": 0}, "on_each_pair's_order": {"agree": 1, "disagree": 0}, "mean_difference": 0.29, "mean_absolute_difference_as_percent_of_the_mean_size": 62.4, "mean_absolute_difference_in_changes_between_members_as_percent_of_their_mean_size": 44.4}, "ωB97M-V against r²SCAN+rVV10": {"on_each_member's_sign": {"agree": 2, "disagree": 0}, "on_each_pair's_order": {"agree": 1, "disagree": 0}, "mean_difference": 0.065, "mean_absolute_difference_as_percent_of_the_mean_size": 14.0, "mean_absolute_difference_in_changes_between_members_as_percent_of_their_mean_size": 55.6}, "RPBE against r²SCAN+rVV10": {"on_each_member's_sign": {"agree": 0, "disagree": 2}, "on_each_pair's_order": {"agree": 1, "disagree": 0}, "mean_difference": 1.27, "mean_absolute_difference_as_percent_of_the_mean_size": 274.2, "mean_absolute_difference_in_changes_between_members_as_percent_of_their_mean_size": 255.6}}}, {"quantity": "the adsorption energy, in eV", "methods_and_checks": ["A model of a step in thermal atomic layer etching. Materials and reagents are varied systematically, so this pair needn't be a known or workable etch. A star marks what is bound to the surface. Each gas is the one written molecule, though some would condense or form dimers, as those of Al and Ga do strongly. Plane-wave PAW DFT on slabs in the DFT code, with no zero-point terms. A learned potential proposed the structures, r²SCAN+rVV10 converged them, and any other method is a single point on those. This sort missed our check against the temperatures at which chlorosilanes begin to exchange Cl for F on fluoride powders, which tests only an order. Over 14 cases, the path's highest point over the free reagent in r²SCAN+rVV10 put 16 of 22 like pairs (73%) in the measured order, where the mark was 75% and chance gives 50%. No other reagent or sort of surface was tested. Si(CH₃)₄, which doesn't react, lay above SiCl₄ on 5 of the 5 fluorides that have both values, where the mark was 5 of 6. No single step's measured barrier was found. RPBE has no dispersion term, so can put a state that dispersion binds, as it does a large adsorbed molecule, far too high. The methods' agreement is therefore also counted without it. A search with twice the effort and another seed led DFT to a highest saddle or a product over 0.1 eV lower in 8 of 28 repeated cases (by up to 1.19 eV), and to another sort of outcome in 3. On bare oxides alone, it found a lower one in 4 of 7. "], "members": [{"member": "HfF₄(100)", "note": "F* + HCOOH → HCOO* + HF. Its own record lists a doubt.", "r²SCAN+rVV10": -1.72, "HSE06-D3(BJ)": -1.57, "rev-vdW-DF2": -1.45, "RPBE": -0.66, "ωB97M-V": -1.73}, {"member": "amorphous HfF₄", "note": "F* + HCOOH → HCOO* + HF. Its own record lists a doubt.", "r²SCAN+rVV10": -1.65, "HSE06-D3(BJ)": -1.49, "rev-vdW-DF2": -1.38, "RPBE": -0.63, "ωB97M-V": -1.61}], "agreement": {"margin": 0.03, "all methods but RPBE": {"on_each_member's_sign": {"agree": 2, "disagree": 0}, "on_each_pair's_order": {"agree": 1, "disagree": 0}}, "all methods": {"on_each_member's_sign": {"agree": 2, "disagree": 0}, "on_each_pair's_order": {"agree": 0, "disagree": 0, "too_close_to_tell": 1}}, "HSE06-D3(BJ) against r²SCAN+rVV10": {"on_each_member's_sign": {"agree": 2, "disagree": 0}, "on_each_pair's_order": {"agree": 1, "disagree": 0}, "mean_difference": 0.155, "mean_absolute_difference_as_percent_of_the_mean_size": 9.2, "mean_absolute_difference_in_changes_between_members_as_percent_of_their_mean_size": 14.3}, "rev-vdW-DF2 against r²SCAN+rVV10": {"on_each_member's_sign": {"agree": 2, "disagree": 0}, "on_each_pair's_order": {"agree": 1, "disagree": 0}, "mean_difference": 0.27, "mean_absolute_difference_as_percent_of_the_mean_size": 16.0, "mean_absolute_difference_in_changes_between_members_as_percent_of_their_mean_size": 0.0}, "ωB97M-V against r²SCAN+rVV10": {"on_each_member's_sign": {"agree": 2, "disagree": 0}, "on_each_pair's_order": {"agree": 1, "disagree": 0}, "mean_difference": 0.015, "mean_absolute_difference_as_percent_of_the_mean_size": 1.5, "mean_absolute_difference_in_changes_between_members_as_percent_of_their_mean_size": 71.4}, "RPBE against r²SCAN+rVV10": {"on_each_member's_sign": {"agree": 2, "disagree": 0}, "on_each_pair's_order": {"agree": 0, "disagree": 0, "too_close_to_tell": 1}, "mean_difference": 1.04, "mean_absolute_difference_as_percent_of_the_mean_size": 61.7, "mean_absolute_difference_in_changes_between_members_as_percent_of_their_mean_size": 57.1}}}, {"quantity": "the reaction energy, in eV", "methods_and_checks": ["A model of a step in thermal atomic layer etching. Materials and reagents are varied systematically, so this pair needn't be a known or workable etch. A star marks what is bound to the surface. Each gas is the one written molecule, though some would condense or form dimers, as those of Al and Ga do strongly. Plane-wave PAW DFT on slabs in the DFT code, with no zero-point terms. A learned potential proposed the structures, r²SCAN+rVV10 converged them, and any other method is a single point on those. This sort missed our check against the temperatures at which chlorosilanes begin to exchange Cl for F on fluoride powders, which tests only an order. Over 14 cases, the path's highest point over the free reagent in r²SCAN+rVV10 put 16 of 22 like pairs (73%) in the measured order, where the mark was 75% and chance gives 50%. No other reagent or sort of surface was tested. Si(CH₃)₄, which doesn't react, lay above SiCl₄ on 5 of the 5 fluorides that have both values, where the mark was 5 of 6. No single step's measured barrier was found. RPBE has no dispersion term, so can put a state that dispersion binds, as it does a large adsorbed molecule, far too high. The methods' agreement is therefore also counted without it. A search with twice the effort and another seed led DFT to a highest saddle or a product over 0.1 eV lower in 8 of 28 repeated cases (by up to 1.19 eV), and to another sort of outcome in 3. On bare oxides alone, it found a lower one in 4 of 7. "], "members": [{"member": "HfF₄(100)", "note": "F* + HCOOH → HCOO* + HF. The surface after is in the lowest form that was found with the ligand on that atom, and not the path's own. Its own record lists a doubt.", "r²SCAN+rVV10": -0.61, "rev-vdW-DF2": -0.41, "RPBE": 0.22, "HSE06-D3(BJ)": -0.55, "ωB97M-V": -0.64}, {"member": "amorphous HfF₄", "note": "F* + HCOOH → HCOO* + HF. Its own record lists a doubt.", "r²SCAN+rVV10": -0.34, "HSE06-D3(BJ)": -0.31, "rev-vdW-DF2": -0.22, "RPBE": 0.26, "ωB97M-V": -0.39}], "agreement": {"margin": 0.03, "all methods but RPBE": {"on_each_member's_sign": {"agree": 2, "disagree": 0}, "on_each_pair's_order": {"agree": 1, "disagree": 0}}, "all methods": {"on_each_member's_sign": {"agree": 0, "disagree": 2}, "on_each_pair's_order": {"agree": 1, "disagree": 0}}, "rev-vdW-DF2 against r²SCAN+rVV10": {"on_each_member's_sign": {"agree": 2, "disagree": 0}, "on_each_pair's_order": {"agree": 1, "disagree": 0}, "mean_difference": 0.16, "mean_absolute_difference_as_percent_of_the_mean_size": 33.7, "mean_absolute_difference_in_changes_between_members_as_percent_of_their_mean_size": 29.6}, "HSE06-D3(BJ) against r²SCAN+rVV10": {"on_each_member's_sign": {"agree": 2, "disagree": 0}, "on_each_pair's_order": {"agree": 1, "disagree": 0}, "mean_difference": 0.045, "mean_absolute_difference_as_percent_of_the_mean_size": 9.5, "mean_absolute_difference_in_changes_between_members_as_percent_of_their_mean_size": 11.1}, "ωB97M-V against r²SCAN+rVV10": {"on_each_member's_sign": {"agree": 2, "disagree": 0}, "on_each_pair's_order": {"agree": 1, "disagree": 0}, "mean_difference": -0.04, "mean_absolute_difference_as_percent_of_the_mean_size": 8.4, "mean_absolute_difference_in_changes_between_members_as_percent_of_their_mean_size": 7.4}, "RPBE against r²SCAN+rVV10": {"on_each_member's_sign": {"agree": 0, "disagree": 2}, "on_each_pair's_order": {"agree": 1, "disagree": 0}, "mean_difference": 0.715, "mean_absolute_difference_as_percent_of_the_mean_size": 150.5, "mean_absolute_difference_in_changes_between_members_as_percent_of_their_mean_size": 85.2}}}]}